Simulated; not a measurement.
{"material": "amorphous Zr₀.₉Ta₀.₁O₂.₀₅ on GaN", "family": "amorphous insulators on GaN and silicon carbide", "design": {"channel": "GaN", "host": "Zr", "guest": "Ta", "share": 0.1, "nitrogen": 0}, "what": "one periodic stack of amorphous Zr₀.₉Ta₀.₁O₂.₀₅ and GaN(0001), with two interfaces", "formula": "Ga120Ta4Zr31H18N120O81", "method": "Quenched from the melt with the learned potential PET-MAD, and partly relaxed in r²SCAN with the channel's inner planes held. The barriers use this stack's line-up, HSE06 edges for the channel, and dielectric-dependent PBE0 edges for the vibrating glass. The channel is two mirrored halves, whose backs are capped with hydrogen and face each other across a gap.", "check_against_measurements": {"summary": "Barriers for holes were compared with 18 photoemission values from three groups, mostly of simple oxides on GaN. A change of insulator within one group's values was 0.63 eV off, against 1.03 eV for predicting no change, but among the metal oxides alone it was hardly better than predicting no change. Barriers for electrons failed the same check (1.6 eV off, no better than no change), and oxynitrides, the interface's own dipole and the other properties are unchecked.", "properties": {"barrier for holes": {"bar": "missed, with an error in a change of 0.63 eV, where 0.5 was allowed and predicting no change gives 1.03", "least_change_taken_as_resolved": "0.65 eV"}}, "failed": {"barrier for electrons": "an error in a change of 1.63 eV, against a bar of 0.50 and 1.60 for predicting no change"}}, "known_limit": "Against 12 measured cases on GaN and SiC, ten of this method's conduction edges were within about 0.8 eV, as often high as low. MgO's was about 3 eV too low, and that of an oxide of Al and Ti 1.5 eV too high. So a change in the barrier for electrons between insulators was no better than predicting none.", "caveats": ["By our own rule, a cell is partly crystallised if its cations' strongest Bragg peak is over half a perfect crystal's. Glassy ones have 0.15 to 0.4 of it, and some lie between.", "The hybrid's gaps of these glasses can miss those of real films by about 2 eV either way. Silica's is 9.9 eV against a measured 8.9 (Afanas'ev and Stesmans, 2000), and MgO's barriers on GaN are 2.3 eV for holes and 0.1 for electrons, against a measured 1.2 and 2.8 (Supardan and colleagues, 2019)."], "against_photoemission": "This very pair wasn't compared. In the check's ZrO₂ on GaN, the insulator's conduction edge over the channel's valence edge is 0.32 eV below one group's measured value, and the barrier for holes is 0.75 eV above one group's measured value. This design may miss by another amount.", "quench_ps": 13.8, "partly_crystallised": false, "strongest_bragg_peak_of_the_cations": 0.314, "barriers_ev": {"electrons": 1.61, "holes": 0.683}, "r2scan_gap_at_one_k_point_ev": 2.192, "largest_force_left_ev_angstrom": 0.13, "structure_from_learned_potential": {"lattice_angstrom": [[9.567, 5.524, 0.0], [-9.567, 5.524, 0.0], [0.0, 0.0, 44.833]], "sites_fractional": [["Ga", 0.9996, 0.496, 0.6249], ["Ga", 0.1721, 0.8341, 0.6273], ["Ga", 0.0047, 0.0015, 0.619], ["Ga", 0.1729, 0.3398, 0.6254], ["Ga", 0.3392, 0.668, 0.6185], ["Ga", 0.3427, 0.1665, 0.63], ["Ga", 0.5073, 0.5, 0.6277], ["Ga", 0.6667, 0.8278, 0.624], ["Ga", 0.5111, 0.0042, 0.6264], ["Ga", 0.6669, 0.3338, 0.6276], ["Ga", 0.8367, 0.6642, 0.6279], ["Ga", 0.8425, 0.1758, 0.6265], ["N", 0.1693, 0.667, 0.6118], ["N", 0.3384, 0.9991, 0.6131], ["N", 0.1746, 0.1693, 0.6135], ["N", 0.3428, 0.5031, 0.611], ["N", 0.5033, 0.837, 0.6099], ["N", 0.5001, 0.33, 0.6118], ["N", 0.6734, 0.6642, 0.6114], ["N", 0.8358, 0.0017, 0.6129], ["N", 0.6735, 0.1695, 0.6117], ["N", 0.8338, 0.4985, 0.6117], ["N", 0.0056, 0.8341, 0.6121], ["N", 0.0059, 0.3351, 0.6098], ["Ga", 0.1655, 0.6667, 0.5673], ["Ga", 0.3344, 0.0006, 0.569], ["Ga", 0.1705, 0.1689, 0.568], ["Ga", 0.3353, 0.4992, 0.5672], ["Ga", 0.5012, 0.8356, 0.5665], ["Ga", 0.5002, 0.3324, 0.5687], ["Ga", 0.6673, 0.6648, 0.5682], ["Ga", 0.8323, 0.0009, 0.5675], ["Ga", 0.6675, 0.1679, 0.5683], ["Ga", 0.832, 0.499, 0.5684], ["Ga", 0.0001, 0.8311, 0.5676], ["Ga", 0.0002, 0.3335, 0.5673], ["N", 0.0, 0.5, 0.5536], ["N", 0.1667, 0.8333, 0.5536], ["N", 0.0, 0.0, 0.5536], ["N", 0.1667, 0.3333, 0.5536], ["N", 0.3333, 0.6667, 0.5536], ["N", 0.3333, 0.1667, 0.5536], ["N", 0.5, 0.5, 0.5536], ["N", 0.6667, 0.8333, 0.5536], ["N", 0.5, 0.0, 0.5536], ["N", 0.6667, 0.3333, 0.5536], ["N", 0.8333, 0.6667, 0.5536], ["N", 0.8333, 0.1667, 0.5536], ["Ga", 0.0, 0.5, 0.51], ["Ga", 0.1667, 0.8333, 0.51], ["Ga", 0.0, 0.0, 0.51], ["Ga", 0.1667, 0.3333, 0.51], ["Ga", 0.3333, 0.6667, 0.51], ["Ga", 0.3333, 0.1667, 0.51], ["Ga", 0.5, 0.5, 0.51], ["Ga", 0.6667, 0.8333, 0.51], ["Ga", 0.5, 0.0, 0.51], ["Ga", 0.6667, 0.3333, 0.51], ["Ga", 0.8333, 0.6667, 0.51], ["Ga", 0.8333, 0.1667, 0.51], ["N", 0.1667, 0.6667, 0.4957], ["N", 0.3333, 1.0, 0.4957], ["N", 0.1667, 0.1667, 0.4957], ["N", 0.3333, 0.5, 0.4957], ["N", 0.5, 0.8333, 0.4957], ["N", 0.5, 0.3333, 0.4957], ["N", 0.6667, 0.6667, 0.4957], ["N", 0.8333, 1.0, 0.4957], ["N", 0.6667, 0.1667, 0.4957], ["N", 0.8333, 0.5, 0.4957], ["N", 0.0, 0.8333, 0.4957], ["N", 1.0, 0.3333, 0.4957], ["Ga", 0.1667, 0.6667, 0.452], ["Ga", 0.3333, 1.0, 0.452], ["Ga", 0.1667, 0.1667, 0.452], ["Ga", 0.3333, 0.5, 0.452], ["Ga", 0.5, 0.8333, 0.452], ["Ga", 0.5, 0.3333, 0.452], ["Ga", 0.6667, 0.6667, 0.452], ["Ga", 0.8333, 1.0, 0.452], ["Ga", 0.6667, 0.1667, 0.452], ["Ga", 0.8333, 0.5, 0.452], ["Ga", 0.0, 0.8333, 0.452], ["Ga", 1.0, 0.3333, 0.452], ["N", 0.0, 0.5, 0.4378], ["N", 0.1667, 0.8333, 0.4378], ["N", 0.0, 0.0, 0.4378], ["N", 0.1667, 0.3333, 0.4378], ["N", 0.3333, 0.6667, 0.4378], ["N", 0.3333, 0.1667, 0.4378], ["N", 0.5, 0.5, 0.4378], ["N", 0.6667, 0.8333, 0.4378], ["N", 0.5, 0.0, 0.4378], ["N", 0.6667, 0.3333, 0.4378], ["N", 0.8333, 0.6667, 0.4378], ["N", 0.8333, 0.1667, 0.4378], ["Ga", 0.0, 0.5, 0.3941], ["Ga", 0.1667, 0.8333, 0.3941], ["Ga", 0.0, 0.0, 0.3941], ["Ga", 0.1667, 0.3333, 0.3941], ["Ga", 0.3333, 0.6667, 0.3941], ["Ga", 0.3333, 0.1667, 0.3941], ["Ga", 0.5, 0.5, 0.3941], ["Ga", 0.6667, 0.8333, 0.3941], ["Ga", 0.5, 0.0, 0.3941], ["Ga", 0.6667, 0.3333, 0.3941], ["Ga", 0.8333, 0.6667, 0.3941], ["Ga", 0.8333, 0.1667, 0.3941], ["N", 0.1667, 0.6667, 0.3798], ["N", 0.3333, 1.0, 0.3798], ["N", 0.1667, 0.1667, 0.3798], ["N", 0.3333, 0.5, 0.3798], ["N", 0.5, 0.8333, 0.3798], ["N", 0.5, 0.3333, 0.3798], ["N", 0.6667, 0.6667, 0.3798], ["N", 0.8333, 1.0, 0.3798], ["N", 0.6667, 0.1667, 0.3798], ["N", 0.8333, 0.5, 0.3798], ["N", 0.0, 0.8333, 0.3798], ["N", 1.0, 0.3333, 0.3798], ["H", 0.3333, 1.0, 0.3571], ["H", 0.1667, 0.1667, 0.3571], ["H", 0.3333, 0.5, 0.3571], ["H", 0.5, 0.8333, 0.3571], ["H", 0.6667, 0.6667, 0.3571], ["H", 0.6667, 0.1667, 0.3571], ["H", 0.8333, 0.5, 0.3571], ["H", 0.0, 0.8333, 0.3571], ["H", 1.0, 0.3333, 0.3571], ["Ga", 0.9994, 0.5043, 0.0015], ["Ga", 0.1653, 0.8364, 0.0003], ["Ga", 0.9961, 0.9977, 0.0001], ["Ga", 0.1628, 0.3351, 0.9998], ["Ga", 0.334, 0.6672, 0.0018], ["Ga", 0.3341, 0.172, 0.9988], ["Ga", 0.496, 0.5006, 0.0005], ["Ga", 0.6646, 0.836, 0.9991], ["Ga", 0.494, 0.0, 0.9996], ["Ga", 0.6669, 0.3364, 0.0003], ["Ga", 0.829, 0.6647, 0.0011], ["Ga", 0.8313, 0.1661, 0.0012], ["N", 0.1686, 0.6716, 0.0143], ["N", 0.3312, 0.0042, 0.0141], ["N", 0.1645, 0.1676, 0.0128], ["N", 0.3294, 0.4982, 0.0152], ["N", 0.4997, 0.8372, 0.0146], ["N", 0.4986, 0.3354, 0.0146], ["N", 0.6621, 0.6686, 0.0137], ["N", 0.8308, 0.9995, 0.0147], ["N", 0.6627, 0.1655, 0.0133], ["N", 0.8318, 0.5006, 0.0155], ["N", 0.998, 0.8329, 0.0149], ["N", 0.9973, 0.3339, 0.015], ["Ga", 0.1671, 0.6677, 0.058], ["Ga", 0.3332, 0.0008, 0.0576], ["Ga", 0.1667, 0.1669, 0.0571], ["Ga", 0.3329, 0.4993, 0.0582], ["Ga", 0.5007, 0.8344, 0.0579], ["Ga", 0.4997, 0.3334, 0.0578], ["Ga", 0.6659, 0.6672, 0.0576], ["Ga", 0.833, 0.9996, 0.0579], ["Ga", 0.666, 0.1664, 0.0575], ["Ga", 0.833, 0.5, 0.0583], ["Ga", 1.0, 0.8333, 0.058], ["Ga", 0.0, 0.3333, 0.0581], ["N", 0.0, 0.5, 0.0722], ["N", 0.1667, 0.8333, 0.0722], ["N", 0.0, 0.0, 0.0722], ["N", 0.1667, 0.3333, 0.0722], ["N", 0.3333, 0.6667, 0.0722], ["N", 0.3333, 0.1667, 0.0722], ["N", 0.5, 0.5, 0.0722], ["N", 0.6667, 0.8333, 0.0722], ["N", 0.5, 0.0, 0.0722], ["N", 0.6667, 0.3333, 0.0722], ["N", 0.8333, 0.6667, 0.0722], ["N", 0.8333, 0.1667, 0.0722], ["Ga", 0.0, 0.5, 0.1159], ["Ga", 0.1667, 0.8333, 0.1159], ["Ga", 0.0, 0.0, 0.1159], ["Ga", 0.1667, 0.3333, 0.1159], ["Ga", 0.3333, 0.6667, 0.1159], ["Ga", 0.3333, 0.1667, 0.1159], ["Ga", 0.5, 0.5, 0.1159], ["Ga", 0.6667, 0.8333, 0.1159], ["Ga", 0.5, 0.0, 0.1159], ["Ga", 0.6667, 0.3333, 0.1159], ["Ga", 0.8333, 0.6667, 0.1159], ["Ga", 0.8333, 0.1667, 0.1159], ["N", 0.1667, 0.6667, 0.1301], ["N", 0.3333, 1.0, 0.1301], ["N", 0.1667, 0.1667, 0.1301], ["N", 0.3333, 0.5, 0.1301], ["N", 0.5, 0.8333, 0.1301], ["N", 0.5, 0.3333, 0.1301], ["N", 0.6667, 0.6667, 0.1301], ["N", 0.8333, 1.0, 0.1301], ["N", 0.6667, 0.1667, 0.1301], ["N", 0.8333, 0.5, 0.1301], ["N", 0.0, 0.8333, 0.1301], ["N", 1.0, 0.3333, 0.1301], ["Ga", 0.1667, 0.6667, 0.1738], ["Ga", 0.3333, 1.0, 0.1738], ["Ga", 0.1667, 0.1667, 0.1738], ["Ga", 0.3333, 0.5, 0.1738], ["Ga", 0.5, 0.8333, 0.1738], ["Ga", 0.5, 0.3333, 0.1738], ["Ga", 0.6667, 0.6667, 0.1738], ["Ga", 0.8333, 1.0, 0.1738], ["Ga", 0.6667, 0.1667, 0.1738], ["Ga", 0.8333, 0.5, 0.1738], ["Ga", 0.0, 0.8333, 0.1738], ["Ga", 1.0, 0.3333, 0.1738], ["N", 0.0, 0.5, 0.1881], ["N", 0.1667, 0.8333, 0.1881], ["N", 0.0, 0.0, 0.1881], ["N", 0.1667, 0.3333, 0.1881], ["N", 0.3333, 0.6667, 0.1881], ["N", 0.3333, 0.1667, 0.1881], ["N", 0.5, 0.5, 0.1881], ["N", 0.6667, 0.8333, 0.1881], ["N", 0.5, 0.0, 0.1881], ["N", 0.6667, 0.3333, 0.1881], ["N", 0.8333, 0.6667, 0.1881], ["N", 0.8333, 0.1667, 0.1881], ["Ga", 0.0, 0.5, 0.2317], ["Ga", 0.1667, 0.8333, 0.2317], ["Ga", 0.0, 0.0, 0.2317], ["Ga", 0.1667, 0.3333, 0.2317], ["Ga", 0.3333, 0.6667, 0.2317], ["Ga", 0.3333, 0.1667, 0.2317], ["Ga", 0.5, 0.5, 0.2317], ["Ga", 0.6667, 0.8333, 0.2317], ["Ga", 0.5, 0.0, 0.2317], ["Ga", 0.6667, 0.3333, 0.2317], ["Ga", 0.8333, 0.6667, 0.2317], ["Ga", 0.8333, 0.1667, 0.2317], ["N", 0.1667, 0.6667, 0.246], ["N", 0.3333, 1.0, 0.246], ["N", 0.1667, 0.1667, 0.246], ["N", 0.3333, 0.5, 0.246], ["N", 0.5, 0.8333, 0.246], ["N", 0.5, 0.3333, 0.246], ["N", 0.6667, 0.6667, 0.246], ["N", 0.8333, 1.0, 0.246], ["N", 0.6667, 0.1667, 0.246], ["N", 0.8333, 0.5, 0.246], ["N", 0.0, 0.8333, 0.246], ["N", 1.0, 0.3333, 0.246], ["H", 0.3333, 1.0, 0.2687], ["H", 0.1667, 0.1667, 0.2687], ["H", 0.3333, 0.5, 0.2687], ["H", 0.5, 0.8333, 0.2687], ["H", 0.6667, 0.6667, 0.2687], ["H", 0.6667, 0.1667, 0.2687], ["H", 0.8333, 0.5, 0.2687], ["H", 0.0, 0.8333, 0.2687], ["H", 1.0, 0.3333, 0.2687], ["Zr", 0.2088, 0.2429, 0.7471], ["O", 0.0552, 0.7419, 0.7978], ["O", 0.2107, 0.7301, 0.8463], ["O", 0.8791, 0.6748, 0.6673], ["Zr", 0.0813, 0.8678, 0.7598], ["Zr", 0.8864, 0.0489, 0.8151], ["O", 0.6553, 0.9815, 0.907], ["O", 0.3527, 0.1824, 0.957], ["Zr", 0.3686, 0.9326, 0.8486], ["O", 0.5031, 0.465, 0.6668], ["O", 0.3587, 0.6732, 0.9066], ["O", 0.0788, 0.0246, 0.7347], ["O", 0.1371, 0.4389, 0.8246], ["O", 0.4312, 0.3062, 0.8485], ["Ta", 0.5163, 0.4943, 0.8648], ["O", 0.9817, 0.1286, 0.7774], ["O", 0.397, 0.8118, 0.7075], ["O", 0.875, 0.223, 0.837], ["O", 0.3538, 0.1393, 0.6709], ["Zr", 0.8421, 0.0054, 0.9308], ["O", 0.8477, 0.1677, 0.9596], ["O", 0.1361, 0.4496, 0.9035], ["O", 0.162, 0.8608, 0.9588], ["O", 0.9938, 0.9431, 0.822], ["Zr", 0.0355, 0.3041, 0.8647], ["O", 0.6971, 0.3133, 0.8578], ["O", 0.4557, 0.0934, 0.8148], ["Zr", 0.0116, 0.6541, 0.6917], ["O", 0.7312, 0.0398, 0.7143], ["Zr", 0.6776, 0.2073, 0.8192], ["Zr", 0.9745, 0.7947, 0.9346], ["O", 0.0136, 0.4974, 0.861], ["O", 0.0194, 0.2191, 0.7228], ["O", 0.256, 0.4533, 0.7564], ["O", 0.7729, 0.8189, 0.715], ["O", 0.2384, 0.0408, 0.7849], ["Zr", 0.7965, 0.4535, 0.7545], ["O", 0.8835, 0.8278, 0.7695], ["O", 0.1166, 0.1845, 0.8498], ["O", 0.4729, 0.4831, 0.9591], ["O", 0.147, 0.5675, 0.715], ["O", 0.4733, 0.8216, 0.8319], ["O", 0.8342, 0.3519, 0.9063], ["Zr", 0.3145, 0.6573, 0.7414], ["Ta", 0.3007, 0.4936, 0.8001], ["O", 0.6534, 0.2644, 0.7767], ["O", 0.0109, 0.6614, 0.906], ["Ta", 0.0588, 0.5727, 0.8136], ["O", 0.9683, 0.6718, 0.7351], ["O", 0.3957, 0.4136, 0.9031], ["O", 0.1588, 0.3576, 0.9582], ["O", 0.3004, 0.3255, 0.7095], ["O", 0.4867, 0.6458, 0.7843], ["O", 0.4007, 0.2453, 0.7491], ["Zr", 0.3594, 0.9717, 0.6937], ["O", 0.4415, 0.8831, 0.7682], ["Zr", 0.319, 0.4969, 0.9322], ["Zr", 0.2742, 0.1608, 0.8248], ["Zr", 0.4799, 0.3386, 0.6989], ["O", 0.6599, 0.8652, 0.9576], ["Zr", 0.6783, 0.6725, 0.7468], ["O", 0.9567, 0.1832, 0.9052], ["O", 0.8502, 0.9936, 0.8626], ["O", 0.9997, 0.5009, 0.6656], ["O", 0.6597, 0.3463, 0.9601], ["O", 0.2363, 0.633, 0.7874], ["O", 0.6477, 0.3126, 0.6683], ["O", 0.1381, 0.9785, 0.9083], ["O", 0.5376, 0.0083, 0.6678], ["Zr", 0.3085, 0.0165, 0.9298], ["Zr", 0.8524, 0.7185, 0.8139], ["O", 0.6066, 0.7798, 0.6613], ["Zr", 0.5957, 0.8412, 0.7002], ["Zr", 0.0144, 0.9497, 0.8691], ["Zr", 0.66, 0.1814, 0.8931], ["O", 0.4011, 0.5247, 0.8377], ["O", 0.8746, 0.5397, 0.8261], ["Zr", 0.0481, 0.3705, 0.6944], ["O", 0.4931, 0.18, 0.9094], ["O", 0.3688, 0.6678, 0.9615], ["Zr", 0.4863, 0.8392, 0.9335], ["O", 0.0067, 0.5054, 0.9612], ["O", 0.6931, 0.0423, 0.8038], ["O", 0.7373, 0.5742, 0.78], ["O", 0.6841, 0.5664, 0.8437], ["O", 0.9681, 0.9733, 0.9595], ["O", 0.9274, 0.7467, 0.86], ["O", 0.8444, 0.3672, 0.718], ["Zr", 0.4297, 0.0951, 0.7634], ["O", 0.2278, 0.9989, 0.8532], ["O", 0.6954, 0.8825, 0.7624], ["Zr", 0.1735, 0.6523, 0.8882], ["Zr", 0.7057, 0.1984, 0.6939], ["O", 0.521, 0.1378, 0.7185], ["Zr", 0.8866, 0.0141, 0.7385], ["Zr", 0.6403, 0.8642, 0.8612], ["O", 0.1789, 0.8237, 0.6696], ["Zr", 0.835, 0.5281, 0.8717], ["O", 0.171, 0.3749, 0.664], ["O", 0.7155, 0.8275, 0.8204], ["O", 0.581, 0.6902, 0.881], ["O", 0.8297, 0.6674, 0.9608], ["O", 0.453, 0.9719, 0.9576], ["O", 0.8712, 0.864, 0.9078], ["Ta", 0.5581, 0.8449, 0.7916], ["O", 0.4988, 0.6632, 0.727], ["O", 0.3435, 0.8889, 0.8971], ["O", 0.6591, 0.4814, 0.8981], ["O", 0.2666, 0.9326, 0.7347], ["Zr", 0.9725, 0.3493, 0.9363], ["O", 0.6513, 0.4885, 0.7265], ["O", 0.2719, 0.3075, 0.7958], ["Zr", 0.5359, 0.3678, 0.9332], ["O", 0.5864, 0.0476, 0.8582], ["O", 0.9511, 0.4599, 0.7815], ["O", 0.8645, 0.2144, 0.6668]]}, "structure_after_r2scan": {"lattice_angstrom": [[9.567, 5.524, 0.0], [-9.567, 5.524, 0.0], [0.0, 0.0, 44.833]], "sites_fractional": [["Ga", 0.9986, 0.4949, 0.6253], ["Ga", 0.1712, 0.8328, 0.6272], ["Ga", 0.0034, 0.0004, 0.6197], ["Ga", 0.1715, 0.3392, 0.6258], ["Ga", 0.3391, 0.6671, 0.6197], ["Ga", 0.3417, 0.1653, 0.6301], ["Ga", 0.506, 0.4986, 0.6279], ["Ga", 0.6636, 0.8256, 0.6243], ["Ga", 0.5094, 0.0027, 0.6264], ["Ga", 0.6655, 0.3322, 0.6277], ["Ga", 0.8363, 0.6634, 0.6278], ["Ga", 0.8409, 0.175, 0.6267], ["N", 0.1687, 0.6656, 0.6119], ["N", 0.3374, 0.9983, 0.6129], ["N", 0.1732, 0.1686, 0.6136], ["N", 0.3418, 0.5021, 0.6111], ["N", 0.5019, 0.836, 0.6096], ["N", 0.4992, 0.3287, 0.6117], ["N", 0.6726, 0.6632, 0.6114], ["N", 0.834, 0.9999, 0.6131], ["N", 0.6724, 0.1684, 0.6116], ["N", 0.833, 0.4974, 0.6117], ["N", 0.0052, 0.8337, 0.612], ["N", 0.0044, 0.3341, 0.6099], ["Ga", 0.1657, 0.6664, 0.5677], ["Ga", 0.3344, 0.0005, 0.5691], ["Ga", 0.1703, 0.1689, 0.5683], ["Ga", 0.3353, 0.4994, 0.5675], ["Ga", 0.5006, 0.8353, 0.5667], ["Ga", 0.5002, 0.3323, 0.5689], ["Ga", 0.6672, 0.6646, 0.5684], ["Ga", 0.832, 0.0007, 0.5679], ["Ga", 0.6673, 0.1678, 0.5685], ["Ga", 0.8319, 0.4988, 0.5686], ["Ga", 0.0001, 0.8312, 0.5678], ["Ga", 0.0, 0.3335, 0.5675], ["N", 0.0, 0.5, 0.5536], ["N", 0.1667, 0.8333, 0.5536], ["N", 0.0, 0.0, 0.5536], ["N", 0.1667, 0.3333, 0.5536], ["N", 0.3333, 0.6667, 0.5536], ["N", 0.3333, 0.1667, 0.5536], ["N", 0.5, 0.5, 0.5536], ["N", 0.6667, 0.8333, 0.5536], ["N", 0.5, 0.0, 0.5536], ["N", 0.6667, 0.3333, 0.5536], ["N", 0.8333, 0.6667, 0.5536], ["N", 0.8333, 0.1667, 0.5536], ["Ga", 0.0, 0.5, 0.51], ["Ga", 0.1667, 0.8333, 0.51], ["Ga", 0.0, 0.0, 0.51], ["Ga", 0.1667, 0.3333, 0.51], ["Ga", 0.3333, 0.6667, 0.51], ["Ga", 0.3333, 0.1667, 0.51], ["Ga", 0.5, 0.5, 0.51], ["Ga", 0.6667, 0.8333, 0.51], ["Ga", 0.5, 0.0, 0.51], ["Ga", 0.6667, 0.3333, 0.51], ["Ga", 0.8333, 0.6667, 0.51], ["Ga", 0.8333, 0.1667, 0.51], ["N", 0.1667, 0.6667, 0.4957], ["N", 0.3333, 1.0, 0.4957], ["N", 0.1667, 0.1667, 0.4957], ["N", 0.3333, 0.5, 0.4957], ["N", 0.5, 0.8333, 0.4957], ["N", 0.5, 0.3333, 0.4957], ["N", 0.6667, 0.6667, 0.4957], ["N", 0.8333, 1.0, 0.4957], ["N", 0.6667, 0.1667, 0.4957], ["N", 0.8333, 0.5, 0.4957], ["N", 0.0, 0.8333, 0.4957], ["N", 1.0, 0.3333, 0.4957], ["Ga", 0.1667, 0.6667, 0.452], ["Ga", 0.3333, 1.0, 0.452], ["Ga", 0.1667, 0.1667, 0.452], ["Ga", 0.3333, 0.5, 0.452], ["Ga", 0.5, 0.8333, 0.452], ["Ga", 0.5, 0.3333, 0.452], ["Ga", 0.6667, 0.6667, 0.452], ["Ga", 0.8333, 1.0, 0.452], ["Ga", 0.6667, 0.1667, 0.452], ["Ga", 0.8333, 0.5, 0.452], ["Ga", 0.0, 0.8333, 0.452], ["Ga", 1.0, 0.3333, 0.452], ["N", 0.0, 0.5, 0.4378], ["N", 0.1667, 0.8333, 0.4378], ["N", 0.0, 0.0, 0.4378], ["N", 0.1667, 0.3333, 0.4378], ["N", 0.3333, 0.6667, 0.4378], ["N", 0.3333, 0.1667, 0.4378], ["N", 0.5, 0.5, 0.4378], ["N", 0.6667, 0.8333, 0.4378], ["N", 0.5, 0.0, 0.4378], ["N", 0.6667, 0.3333, 0.4378], ["N", 0.8333, 0.6667, 0.4378], ["N", 0.8333, 0.1667, 0.4378], ["Ga", 0.0, 0.5, 0.3941], ["Ga", 0.1667, 0.8333, 0.3941], ["Ga", 0.0, 0.0, 0.3941], ["Ga", 0.1667, 0.3333, 0.3941], ["Ga", 0.3333, 0.6667, 0.3941], ["Ga", 0.3333, 0.1667, 0.3941], ["Ga", 0.5, 0.5, 0.3941], ["Ga", 0.6667, 0.8333, 0.3941], ["Ga", 0.5, 0.0, 0.3941], ["Ga", 0.6667, 0.3333, 0.3941], ["Ga", 0.8333, 0.6667, 0.3941], ["Ga", 0.8333, 0.1667, 0.3941], ["N", 0.1667, 0.6667, 0.3798], ["N", 0.3333, 1.0, 0.3798], ["N", 0.1667, 0.1667, 0.3798], ["N", 0.3333, 0.5, 0.3798], ["N", 0.5, 0.8333, 0.3798], ["N", 0.5, 0.3333, 0.3798], ["N", 0.6667, 0.6667, 0.3798], ["N", 0.8333, 1.0, 0.3798], ["N", 0.6667, 0.1667, 0.3798], ["N", 0.8333, 0.5, 0.3798], ["N", 0.0, 0.8333, 0.3798], ["N", 1.0, 0.3333, 0.3798], ["H", 0.3333, 1.0, 0.3571], ["H", 0.1667, 0.1667, 0.3571], ["H", 0.3333, 0.5, 0.3571], ["H", 0.5, 0.8333, 0.3571], ["H", 0.6667, 0.6667, 0.3571], ["H", 0.6667, 0.1667, 0.3571], ["H", 0.8333, 0.5, 0.3571], ["H", 0.0, 0.8333, 0.3571], ["H", 1.0, 0.3333, 0.3571], ["Ga", 0.9978, 0.5032, 0.0011], ["Ga", 0.1641, 0.8356, 0.0001], ["Ga", 0.9947, 0.9968, 0.9998], ["Ga", 0.1619, 0.3348, 0.9995], ["Ga", 0.3333, 0.6663, 0.0017], ["Ga", 0.3329, 0.1712, 0.9985], ["Ga", 0.495, 0.5, 1.0], ["Ga", 0.6634, 0.8355, 0.9989], ["Ga", 0.4925, 0.9993, 0.9993], ["Ga", 0.6661, 0.336, 0.9998], ["Ga", 0.8276, 0.6639, 0.0011], ["Ga", 0.8303, 0.1652, 0.0009], ["N", 0.1676, 0.6706, 0.0141], ["N", 0.33, 0.0036, 0.0139], ["N", 0.1635, 0.1671, 0.0126], ["N", 0.3287, 0.4976, 0.015], ["N", 0.4987, 0.8369, 0.0144], ["N", 0.4979, 0.335, 0.0143], ["N", 0.6608, 0.6681, 0.0137], ["N", 0.8298, 0.9988, 0.0146], ["N", 0.6618, 0.165, 0.0131], ["N", 0.8307, 0.4998, 0.0153], ["N", 0.997, 0.8322, 0.0148], ["N", 0.9964, 0.3334, 0.0147], ["Ga", 0.1669, 0.6675, 0.0578], ["Ga", 0.333, 0.0008, 0.0575], ["Ga", 0.1665, 0.1669, 0.057], ["Ga", 0.3327, 0.4992, 0.0581], ["Ga", 0.5005, 0.8344, 0.0578], ["Ga", 0.4996, 0.3335, 0.0576], ["Ga", 0.6656, 0.6671, 0.0575], ["Ga", 0.8328, 0.9995, 0.0578], ["Ga", 0.6658, 0.1664, 0.0573], ["Ga", 0.8328, 0.4998, 0.0582], ["Ga", 0.9998, 0.8333, 0.0579], ["Ga", 0.9999, 0.3333, 0.0579], ["N", 0.0, 0.5, 0.0722], ["N", 0.1667, 0.8333, 0.0722], ["N", 0.0, 0.0, 0.0722], ["N", 0.1667, 0.3333, 0.0722], ["N", 0.3333, 0.6667, 0.0722], ["N", 0.3333, 0.1667, 0.0722], ["N", 0.5, 0.5, 0.0722], ["N", 0.6667, 0.8333, 0.0722], ["N", 0.5, 0.0, 0.0722], ["N", 0.6667, 0.3333, 0.0722], ["N", 0.8333, 0.6667, 0.0722], ["N", 0.8333, 0.1667, 0.0722], ["Ga", 0.0, 0.5, 0.1159], ["Ga", 0.1667, 0.8333, 0.1159], ["Ga", 0.0, 0.0, 0.1159], ["Ga", 0.1667, 0.3333, 0.1159], ["Ga", 0.3333, 0.6667, 0.1159], ["Ga", 0.3333, 0.1667, 0.1159], ["Ga", 0.5, 0.5, 0.1159], ["Ga", 0.6667, 0.8333, 0.1159], ["Ga", 0.5, 0.0, 0.1159], ["Ga", 0.6667, 0.3333, 0.1159], ["Ga", 0.8333, 0.6667, 0.1159], ["Ga", 0.8333, 0.1667, 0.1159], ["N", 0.1667, 0.6667, 0.1301], ["N", 0.3333, 1.0, 0.1301], ["N", 0.1667, 0.1667, 0.1301], ["N", 0.3333, 0.5, 0.1301], ["N", 0.5, 0.8333, 0.1301], ["N", 0.5, 0.3333, 0.1301], ["N", 0.6667, 0.6667, 0.1301], ["N", 0.8333, 1.0, 0.1301], ["N", 0.6667, 0.1667, 0.1301], ["N", 0.8333, 0.5, 0.1301], ["N", 0.0, 0.8333, 0.1301], ["N", 1.0, 0.3333, 0.1301], ["Ga", 0.1667, 0.6667, 0.1738], ["Ga", 0.3333, 1.0, 0.1738], ["Ga", 0.1667, 0.1667, 0.1738], ["Ga", 0.3333, 0.5, 0.1738], ["Ga", 0.5, 0.8333, 0.1738], ["Ga", 0.5, 0.3333, 0.1738], ["Ga", 0.6667, 0.6667, 0.1738], ["Ga", 0.8333, 1.0, 0.1738], ["Ga", 0.6667, 0.1667, 0.1738], ["Ga", 0.8333, 0.5, 0.1738], ["Ga", 0.0, 0.8333, 0.1738], ["Ga", 1.0, 0.3333, 0.1738], ["N", 0.0, 0.5, 0.1881], ["N", 0.1667, 0.8333, 0.1881], ["N", 0.0, 0.0, 0.1881], ["N", 0.1667, 0.3333, 0.1881], ["N", 0.3333, 0.6667, 0.1881], ["N", 0.3333, 0.1667, 0.1881], ["N", 0.5, 0.5, 0.1881], ["N", 0.6667, 0.8333, 0.1881], ["N", 0.5, 0.0, 0.1881], ["N", 0.6667, 0.3333, 0.1881], ["N", 0.8333, 0.6667, 0.1881], ["N", 0.8333, 0.1667, 0.1881], ["Ga", 0.0, 0.5, 0.2317], ["Ga", 0.1667, 0.8333, 0.2317], ["Ga", 0.0, 0.0, 0.2317], ["Ga", 0.1667, 0.3333, 0.2317], ["Ga", 0.3333, 0.6667, 0.2317], ["Ga", 0.3333, 0.1667, 0.2317], ["Ga", 0.5, 0.5, 0.2317], ["Ga", 0.6667, 0.8333, 0.2317], ["Ga", 0.5, 0.0, 0.2317], ["Ga", 0.6667, 0.3333, 0.2317], ["Ga", 0.8333, 0.6667, 0.2317], ["Ga", 0.8333, 0.1667, 0.2317], ["N", 0.1667, 0.6667, 0.246], ["N", 0.3333, 1.0, 0.246], ["N", 0.1667, 0.1667, 0.246], ["N", 0.3333, 0.5, 0.246], ["N", 0.5, 0.8333, 0.246], ["N", 0.5, 0.3333, 0.246], ["N", 0.6667, 0.6667, 0.246], ["N", 0.8333, 1.0, 0.246], ["N", 0.6667, 0.1667, 0.246], ["N", 0.8333, 0.5, 0.246], ["N", 0.0, 0.8333, 0.246], ["N", 1.0, 0.3333, 0.246], ["H", 0.3333, 1.0, 0.2687], ["H", 0.1667, 0.1667, 0.2687], ["H", 0.3333, 0.5, 0.2687], ["H", 0.5, 0.8333, 0.2687], ["H", 0.6667, 0.6667, 0.2687], ["H", 0.6667, 0.1667, 0.2687], ["H", 0.8333, 0.5, 0.2687], ["H", 0.0, 0.8333, 0.2687], ["H", 1.0, 0.3333, 0.2687], ["Zr", 0.2007, 0.2383, 0.7468], ["O", 0.0444, 0.7357, 0.7971], ["O", 0.2045, 0.7267, 0.8458], ["O", 0.8795, 0.6759, 0.667], ["Zr", 0.0725, 0.8625, 0.7595], ["Zr", 0.8832, 0.0493, 0.8162], ["O", 0.6497, 0.9765, 0.9064], ["O", 0.3493, 0.18, 0.9568], ["Zr", 0.3603, 0.9291, 0.8479], ["O", 0.4971, 0.458, 0.6666], ["O", 0.3563, 0.6721, 0.9063], ["O", 0.0717, 0.0208, 0.7343], ["O", 0.1245, 0.4309, 0.8241], ["O", 0.413, 0.2954, 0.8475], ["Ta", 0.5045, 0.4829, 0.8637], ["O", 0.9724, 0.1215, 0.7775], ["O", 0.3949, 0.8091, 0.7078], ["O", 0.8618, 0.2163, 0.8386], ["O", 0.3489, 0.1349, 0.6707], ["Zr", 0.8392, 0.0011, 0.9305], ["O", 0.8454, 0.1641, 0.9594], ["O", 0.1315, 0.4494, 0.9034], ["O", 0.1588, 0.8565, 0.9586], ["O", 0.9884, 0.9395, 0.8219], ["Zr", 0.0238, 0.3031, 0.8654], ["O", 0.6867, 0.3081, 0.8571], ["O", 0.4486, 0.0843, 0.8134], ["Zr", 0.0099, 0.6532, 0.692], ["O", 0.7266, 0.0345, 0.7134], ["Zr", 0.6684, 0.201, 0.8187], ["Zr", 0.97, 0.7886, 0.9349], ["O", 0.0077, 0.4968, 0.8602], ["O", 0.0124, 0.2138, 0.7225], ["O", 0.2432, 0.4476, 0.7557], ["O", 0.772, 0.8162, 0.7132], ["O", 0.2284, 0.0345, 0.7846], ["Zr", 0.7879, 0.4452, 0.7548], ["O", 0.8752, 0.8243, 0.7688], ["O", 0.0959, 0.1773, 0.8476], ["O", 0.47, 0.4809, 0.9586], ["O", 0.1435, 0.5686, 0.715], ["O", 0.4673, 0.8178, 0.8312], ["O", 0.836, 0.34, 0.9041], ["Zr", 0.3123, 0.6548, 0.742], ["Ta", 0.2874, 0.4867, 0.7997], ["O", 0.6424, 0.2582, 0.7761], ["O", 0.0027, 0.656, 0.9055], ["Ta", 0.0487, 0.5673, 0.8135], ["O", 0.9552, 0.6664, 0.7345], ["O", 0.3899, 0.4084, 0.9027], ["O", 0.1562, 0.3567, 0.958], ["O", 0.2927, 0.3234, 0.7091], ["O", 0.4668, 0.6434, 0.7833], ["O", 0.3899, 0.2343, 0.7476], ["Zr", 0.3557, 0.9666, 0.694], ["O", 0.4346, 0.88, 0.7681], ["Zr", 0.3165, 0.4951, 0.9316], ["Zr", 0.2516, 0.1505, 0.824], ["Zr", 0.4701, 0.332, 0.6992], ["O", 0.6565, 0.8621, 0.9575], ["Zr", 0.6783, 0.6682, 0.7447], ["O", 0.9593, 0.1773, 0.9054], ["O", 0.8381, 0.9808, 0.863], ["O", 0.9948, 0.4987, 0.6659], ["O", 0.6579, 0.3433, 0.9595], ["O", 0.2208, 0.6254, 0.7868], ["O", 0.644, 0.3067, 0.668], ["O", 0.1322, 0.9726, 0.9081], ["O", 0.5328, 0.004, 0.6674], ["Zr", 0.3037, 0.0135, 0.9296], ["Zr", 0.8419, 0.7141, 0.8135], ["O", 0.5929, 0.7703, 0.6607], ["Zr", 0.5909, 0.8347, 0.7001], ["Zr", 0.0048, 0.9414, 0.8695], ["Zr", 0.6538, 0.1762, 0.892], ["O", 0.3915, 0.5176, 0.8367], ["O", 0.8644, 0.5354, 0.8255], ["Zr", 0.0452, 0.3698, 0.6953], ["O", 0.4881, 0.1754, 0.9092], ["O", 0.3655, 0.6653, 0.9614], ["Zr", 0.483, 0.8369, 0.9337], ["O", 0.9997, 0.501, 0.9608], ["O", 0.6916, 0.0415, 0.8024], ["O", 0.7309, 0.5701, 0.779], ["O", 0.6719, 0.5573, 0.8425], ["O", 0.9644, 0.9692, 0.9594], ["O", 0.9155, 0.7404, 0.8594], ["O", 0.8404, 0.3624, 0.718], ["Zr", 0.4214, 0.0881, 0.7637], ["O", 0.2189, 0.994, 0.8528], ["O", 0.6813, 0.8708, 0.7599], ["Zr", 0.1686, 0.652, 0.8882], ["Zr", 0.7014, 0.1939, 0.6941], ["O", 0.5157, 0.1303, 0.7184], ["Zr", 0.8792, 0.0091, 0.7386], ["Zr", 0.6295, 0.8547, 0.8611], ["O", 0.1787, 0.8205, 0.669], ["Zr", 0.8262, 0.5231, 0.8709], ["O", 0.1669, 0.3774, 0.664], ["O", 0.7086, 0.8245, 0.8191], ["O", 0.5728, 0.6796, 0.8798], ["O", 0.8245, 0.6614, 0.9608], ["O", 0.4494, 0.9697, 0.9575], ["O", 0.8652, 0.8561, 0.9082], ["Ta", 0.5542, 0.8434, 0.7911], ["O", 0.4944, 0.655, 0.7262], ["O", 0.3345, 0.8839, 0.8966], ["O", 0.6509, 0.471, 0.8972], ["O", 0.2552, 0.9224, 0.7341], ["Zr", 0.9697, 0.3452, 0.9364], ["O", 0.6433, 0.479, 0.7258], ["O", 0.265, 0.3031, 0.7945], ["Zr", 0.5317, 0.3636, 0.9331], ["O", 0.578, 0.0425, 0.8573], ["O", 0.9382, 0.4485, 0.7821], ["O", 0.8613, 0.2127, 0.6668]]}, "definitions": "The barrier for holes is the channel's valence edge less the insulator's, and that for electrons is the insulator's conduction edge less the channel's. By our own rule, the glass's valence edge passes over one filled level for every 20 anions, which in oxides usually puts it 0.2 to 0.7 eV under the highest, and with nitrogen can put it further. Its conduction edge passes over up to as many empty levels that are spread over fewer than ten atoms.", "run_times": ["r²SCAN and HSE06 on the channel's crystal (4 atoms): 11 s on 16 vCPUs (Intel Xeon).", "melt, quench and vibrations of the glass with PET-MAD, 6 runs (107 atoms): 2,308 to 2,404 s each on 4 vCPUs (AMD EPYC).", "r²SCAN relaxation of the glass in the DFT code, 6 runs (107 atoms): 113 to 614 s each on 16 vCPUs (AMD EPYC, Intel Xeon).", "levels of the glass in the DFT code, once with HSE06 and twice with dielectric-dependent PBE0, 6 runs (107 atoms): 336 to 632 s each on 16 vCPUs (AMD EPYC, Intel Xeon).", "melt and quench of the insulator on the channel with PET-MAD, 10 runs (284 atoms): 1,248 to 1,558 s each on 16 vCPUs (AMD EPYC, Intel Xeon).", "r²SCAN relaxation of the stack in the DFT code, 10 runs (374 atoms): 373 to 942 s each on 16 vCPUs (AMD EPYC, Intel Xeon)."]}